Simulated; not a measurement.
{"formula": "Ca2Co2AlC", "space_group": "Immm", "property": "relaxed structure and formation energy", "method": {"name": "r²SCAN", "program": "dft", "known_error": "On magnetic metals in our tests, it missed measured formation enthalpies by 0.08 eV per atom and volumes by 2% on average. Its competing phases and elements may have used any of our builds. Put on one zero, their energies agreed within 0.13 meV per atom in nine of ten, but about one magnetic run in fifty ended in another state."}, "notes": ["A learned potential took the relaxation's first steps, and DFT finished it. No distortion of lower symmetry was looked for, except any that an order of spins or orbitals brings, so the crystal may be unstable against one.", "The hull is built from a list of measured and predicted phases of these elements, in the same method. Most of those were relaxed by a learned potential and then loosely by DFT, which in a few left the potential's cell as it was.", "In our tests the cohesive energies of 22 transition metals missed by 0.4 eV per atom on average, and a compound carries its elements' errors in proportion.", "The states at the Fermi level are averaged over about 0.1 eV.", "Our list of phases has no other structure of this formula, so none was compared.", "r²SCAN puts the magnetic metals Cr, Fe and Co too low in energy beside many of their compounds, so one that has been made can seem unstable, most of all where that element is among its competing phases. In our tests, the formation energies of CoSb, Co₂P, Zr₂Co, HfCo₂, FeGe, FeSi and Cr₃Si lay about 0.1 to 0.2 eV per atom above measured ones, but those of Pt's alloys with Cr or Fe (CrPt₃, FePt, FePt₃ and Fe₃Pt) lay about as far below.", "r²SCAN can give a metal moments that are too large, or that the real one lacks, and can choose the wrong order."], "structure": {"cell": {"a": 4.056, "b": 6.035, "c": 8.842}, "sites": [["Ca", "4i", 0, 0, 0.3127], ["Co", "4g", 0, 0.2068, 0], ["Al", "2b", 0, 0.5, 0.5], ["C", "2d", 0.5, 0, 0.5]], "relaxed_in": "r²SCAN", "before_relaxation": {"source": "a calculated one, made by putting other elements into a structure from the Materials Project or the Crystallography Open Database and relaxing it with the learned potential PET-OMat", "space_group": "Immm", "cell": {"a": 4.039, "b": 6.034, "c": 8.889}, "sites": [["Ca", "4i", 0, 0, 0.311], ["Co", "4g", 0, 0.2101, 0], ["Al", "2b", 0, 0.5, 0.5], ["C", "2d", 0.5, 0, 0.5]]}}, "values": {"formation_energy_eV_per_atom": -0.16, "energy_above_hull_meV_per_atom": 97, "cohesive_energy_eV_per_atom": 4.3, "band_gap_eV": 0.0, "states_at_fermi_level_per_eV_per_atom": 0.49, "unenhanced_sommerfeld_coefficient_mJ_per_K2_per_mol_of_atoms": 1.16, "density_g_per_cm3": 3.64, "volume_Å3_per_atom": 18.03, "magnetic_order": "antiferromagnetic", "kind_of_order_is_decided_in_this_method": true, "net_moment_μB_per_formula_unit": 0.0, "dimensions_of_bonding": 3, "is_polar": false, "nearest_neighbours_Å": {"Co–C": 1.77, "Co–Al": 2.38, "Ca–C": 2.62}, "neighbours": {"Ca": "2 C at 2.62 Å (102° apart) and 6 Co (2 at 3.03 and 4 at 3.16 Å)", "Co": "1 C at 1.77 Å, 2 Al at 2.38 Å, 1 Co at 2.50 Å and 6 Ca (2 at 3.03 and 4 at 3.16 Å)", "Al": "4 Co at 2.38 Å", "C": "2 Co at 1.77 Å (180° apart) and 4 Ca at 2.62 Å [CCo₂Ca₄ octahedron, uneven bonds, angles 78 to 102°]"}, "shortest_distances_of_other_pairs_Å": {"Ca–Ca": 3.31, "Ca–Al": 3.43}, "lowest_mixture_of_other_formulas": [{"formula": "CoAl", "space_group": "Pm-3m", "share_of_atoms": 0.333, "formation_energy_eV_per_atom": -0.537, "structure_is_from": "the Materials Project"}, {"formula": "Ca2C3", "space_group": "C2/m", "share_of_atoms": 0.278, "formation_energy_eV_per_atom": -0.28, "structure_is_from": "our own calculations"}, {"formula": "Ca", "share_of_atoms": 0.222}, {"formula": "Co", "share_of_atoms": 0.167}], "energy_above_that_mixture_meV_per_atom": 97}, "notes_on_the_results": {"notes": ["The formation energy is relative to fcc Ca, ferromagnetic fcc Co (lower in r²SCAN than its usual form), fcc Al and graphite."]}, "run_times": {"relaxation_and_ground_state": ["r²SCAN single point, 15 runs: from 7 s (6 atoms, 288 k-points, light settings) to 53 s (12 atoms, 144 k-points, spin-polarised, light settings) on 4 vCPUs (Intel Xeon), summing to 5.9 min.", "r²SCAN single point, 10 runs (12 atoms, spin-polarised): from 6 s (180 k-points, light settings) to 19 s (144 k-points, light settings) on 16 vCPUs, summing to 2.0 min.", "r²SCAN relaxation, 2 runs (6 atoms, 360 k-points, 5 steps): 20 to 26 s each on 4 vCPUs (Intel Xeon).", "r²SCAN relaxation (12 atoms, 216 k-points, spin-polarised, 6 steps): 30 s on 16 vCPUs (Intel Xeon).", "r²SCAN single point with band energies (12 atoms, 384 k-points, bands at 294 k-points, spin-polarised): 66 s on 16 vCPUs (Intel Xeon).", "Together these used 84 vCPU-minutes."]}}